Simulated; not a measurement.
{"formula": "LiAc2USe6", "space_group": "R3", "property": "orbital make-up of the electronic states", "method": {"name": "r²SCAN+rVV10, with Löwdin's projections of the states", "program": "our DFT code", "known_error": "In our tests on 61 crystals, our DFT code and VASP agreed within 0.05 eV on a centre and 1 point on a share nine times in ten, but another choice of orbitals often changes a share by 10 to 60% of itself, and typically moves a centre by 0.1 eV, or by 0.3 for an early metal's d and 0.7 for a metal's p."}, "notes": ["Our DFT code projects the states on free atoms' orbitals, made orthogonal by Löwdin's method, and our own script averages over energy, so counts and shares are approximate.", "A shell's centre is the mean energy of the middle 80% of its filled states, over all its element's atoms, and its marks are the means around their 10% and 90% points. Its count includes its share of the bonds, so a formally empty shell has one too.", "In reality the 5f states of U are much changed by spin–orbit coupling and by correlation, which are left out, so their figures are only a rough guide.", "The shares of the highest filled and the lowest empty state are means over any states that are degenerate with them. Those within 0.3 eV can differ, since a flatter band nearby can outweigh that state.", "The rest of the states lies in shells that aren't named, such as most elements' outer s, or in no orbital, as between the atoms. Most metals' empty p shells aren't projected on, so their neighbours' counts and shares take in part of that weight.", "The d shells of Ac and U are wide enough to take in part of the neighbours' states, so their weight in the filled states can be too high.", "The f shell of Ac is empty in the free atom, so its count is mixed in from other states, and its weight in the filled states depends much on the projection.", "These states are calculated without spin–orbit coupling, which would split Se 4p.", "The remaining notes are on the crystal's structure and ground state.", "A partly filled 5f shell has several states in r²SCAN, and a calculation can end in one that is up to 0.1 eV per atom above the lowest, with another gap and another ranking of the magnetic orders.", "The ground state's moments on uranium are the spins alone, without the orbital moments that spin–orbit coupling brings. The real moments on uranium, and their order, may be quite different, or they may vanish.", "r²SCAN puts the filled 5f levels of uranium too high and the empty ones too low, so the real gap may be much wider than r²SCAN's.", "With spin–orbit coupling a gap in r²SCAN+rVV10 is usually too narrow, so it needn't be nearer the real one than the gap without.", "r²SCAN+rVV10 can choose the wrong magnetic order, or give one to a crystal that really has none."], "caution": "The crystal's structure or ground state is in some doubt; see the notes after the results.", "structure": {"cell": {"a": 7.472, "c": 17.414}, "sites": [["Li", "3a", 0, 0, 0], ["Ac", "3a", 0, 0, 0.226], ["Ac", "3a", 0, 0, 0.7395], ["U", "3a", 0, 0, 0.5046], ["Se", "9b", 0.0095, 0.4137, 0.756], ["Se", "9b", 0.0094, 0.6005, 0.2618]], "relaxed_in": "r²SCAN+rVV10", "starting_structure": "a calculated one from the Alexandria database"}, "values": {"filled_shells": {"Ac 6d": {"electrons_per_atom": 1.7, "centre_eV": null, "lower_mark_eV": null, "upper_mark_eV": -0.9}, "Ac 5f": {"electrons_per_atom": 0.4, "centre_eV": -2.7, "lower_mark_eV": -11.4, "upper_mark_eV": -0.6}, "U 6d": {"electrons_per_atom": 2.7, "centre_eV": null, "lower_mark_eV": null, "upper_mark_eV": -1.4}, "U 5f": {"electrons_per_atom": 2.9, "centre_eV": -0.63, "lower_mark_eV": -1.9, "upper_mark_eV": 0.0}, "Se 4p": {"electrons_per_atom": 4.5, "centre_eV": -1.82, "lower_mark_eV": -3.3, "upper_mark_eV": -0.5}}, "shares_within_0.3_eV_of_the_valence_band_top_percent": {"U 5f": 70, "Se 4p": 26, "Ac 6d": 1, "Ac 5f": 1, "the rest": 1}, "shares_within_0.3_eV_of_the_conduction_band_bottom_percent": {"U 5f": 68, "Se 4p": 22, "Ac 6d": 4, "Ac 5f": 2, "U 6d": 1, "the rest": 4}, "shares_of_the_highest_filled_state_percent": {"U 5f": 96, "Se 4p": 3}, "shares_of_the_lowest_empty_state_percent": {"U 5f": 75, "Se 4p": 15, "Ac 6d": 3, "Ac 5f": 2, "U 6d": 1, "the rest": 5}}, "ground_state": {"method": "r²SCAN+rVV10", "program": "our DFT code", "energy_above_hull_meV_per_atom": 94, "magnetic_order": "antiferromagnetic"}, "notes_on_the_results": {"notes": ["Part of Ac 6d lies far down, among the s bands, which pull its lower mark down to −11.7 eV, and can pull its centre too, which comes out at −3.20 eV, so neither is given as a value.", "Part of U 6d lies far down, among the s bands, which pull its lower mark down to −12.0 eV, and can pull its centre too, which comes out at −3.95 eV, so neither is given as a value.", "Energies are from the valence-band top, and states are counted down to −12 eV, or −17 for Ac 6d, U 6d and Se 4p. A shell may have gaps between its marks, so its centre is a mean and needn't be a level. Weight in a distant band can pull a mark far out, and the centre too.", "The remaining notes are on the crystal's structure and ground state.", "The ground state's band edges weren't searched for again with spin–orbit coupling, so its gap with that may be too wide."]}, "run_times": {"this_property": ["Our DFT code, r²SCAN+rVV10 single point with density of states (20 atoms, 4×4×4 k-mesh, 9×9×9 k-mesh for the density of states, spin-polarised): 7.8 min on 16 vCPUs (Intel Xeon)."]}}